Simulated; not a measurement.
{"formula": "TbScSb", "space_group": "P4/nmm", "property": "relaxed structure and formation energy", "method": {"name": "r²SCAN+rVV10", "program": "our DFT code", "known_error": "On compounds with a large volume per atom in our tests, it missed measured formation enthalpies by 0.06 eV per atom and volumes by 1.7% on average. Its competing phases and elements may have used one too. Put on one zero, their energies agreed within 0.13 meV per atom in nine of ten, but about one magnetic run in fifty ended in another state."}, "notes": ["A learned potential took the relaxation's first steps, and DFT finished it. No distortion of lower symmetry was looked for, except any that an order of spins or orbitals brings, so the crystal may be unstable against one.", "The hull is built from a list of measured and predicted phases of these elements, in the same method. Most of those were relaxed by a learned potential and then loosely by DFT, which in a few left the potential's cell as it was.", "The states at the Fermi level are averaged over about 0.1 eV.", "Tb is calculated as trivalent, with its 4f electrons held in the core, so their moment and levels are left out. Its PAW file is pslibrary's, regenerated with an added f projector that was set by agreement with VASP."], "caution": "Some of these results are doubtful; see the notes after them.", "structure": {"origin_choice": 2, "cell": {"a": 4.323, "c": 8.167}, "sites": [["Tb", "2c", 0.25, 0.25, 0.3502], ["Sc", "2a", 0.75, 0.25, 0], ["Sb", "2c", 0.25, 0.25, 0.736]], "relaxed_in": "r²SCAN+rVV10", "before_relaxation": {"source": "a calculated one from the Materials Project", "space_group": "P4/nmm", "origin_choice": 2, "cell": {"a": 4.349, "c": 8.208}, "sites": [["Tb", "2c", 0.25, 0.25, 0.3494], ["Sc", "2a", 0.75, 0.25, 0], ["Sb", "2c", 0.25, 0.25, 0.7353]]}}, "values": {"formation_energy_eV_per_atom": -1.029, "energy_above_hull_meV_per_atom": 0, "band_gap_eV": 0.0, "states_at_fermi_level_per_eV_per_atom": 0.65, "unenhanced_sommerfeld_coefficient_mJ_per_K2_per_mol_of_atoms": 1.52, "density_g_per_cm3": 7.09, "volume_Å3_per_atom": 25.44, "magnetic_order_without_4f_moments": "ferromagnetic", "kind_of_order_is_decided_in_this_method": false, "net_moment_without_4f_moments_μB_per_formula_unit": 0.31, "dimensions_of_bonding": 3, "is_polar": false, "nearest_neighbours_Å": {"Sc–Sb": 3.05, "Tb–Sb": 3.14}, "neighbours": {"Tb": "5 Sb (4 at 3.14 and 1 at 3.15 Å), 4 Sc at 3.59 Å and 4 Tb at 3.92 Å", "Sc": "4 Sb at 3.05 Å, 4 Sc at 3.06 Å and 4 Tb at 3.59 Å", "Sb": "4 Sc at 3.05 Å and 5 Tb (4 at 3.14 and 1 at 3.15 Å)"}, "lowest_mixture_of_other_formulas": [{"formula": "Tb5Sb3", "space_group": "P6_3/mcm", "share_of_atoms": 0.533, "formation_energy_eV_per_atom": -1.127, "structure_is_from": "the Materials Project"}, {"formula": "Sc2Sb", "space_group": "P4/nmm", "share_of_atoms": 0.4, "formation_energy_eV_per_atom": -0.915, "structure_is_from": "the Materials Project"}, {"formula": "Sc", "share_of_atoms": 0.067}], "energy_above_that_mixture_meV_per_atom": -62}, "measured": ["The measured magnetic order is antiferromagnetic, a cycloidal spiral with k = (δ, δ, 1/2), by neutron diffraction, at low temperature (Ritter et al., Journal of Physics Condensed Matter, 2014). The calculation holds the 4f electrons of Tb in the core, and so leaves out their moments.", "The measured ordered moment of its Tb atoms is 7.7 ± 0.1 μB, at 2 K, by neutron diffraction, on a powder (Ritter et al., Journal of Physics: Condensed Matter, 2014). The calculation holds the 4f electrons of Tb in the core, and so leaves out their moments.", "The measured Néel temperature is 66 K, by neutron diffraction (Ritter et al., Journal of Physics Condensed Matter, 2014). The calculation holds the 4f electrons of Tb in the core, and so leaves out their moments.", "A real order can be non-collinear, or repeat over a longer distance than any of the few arrangements that are calculated.", "An ordered moment that is measured by neutrons includes the orbital part, and in an antiferromagnet is lowered by zero-point fluctuations of the spins, while a calculated one is the spin within a sphere."], "notes_on_the_results": {"notes": ["The formation energy is relative to hcp Tb (with weak ferromagnetic 5d moments in r²SCAN+rVV10; another order or stacking of that metal may lie slightly lower), hcp Sc (ferromagnetic in r²SCAN+rVV10, unlike the real metal; the moments lower it by about 40 meV per atom) and rhombohedral Sb.", "Learned potentials relaxed some other structures of this formula and put them higher, and DFT didn't calculate them, so one may still be lower. The nearest is in space group I4/mmm, and is estimated to lie about 15 meV per atom higher.", "The relaxed crystal is itself among the listed phases, one from the Materials Project, and the Materials Project or the COD lists a sample in its space group.", "Formation energies here have false steps from one lanthanide to the next. The energy above the hull mostly cancels these steps. These calculations overstate the lanthanides' contraction. In our r²SCAN tests against measured cells, insulators' volumes were typically 2% too large with Pr or Nd and 1 to 2% too small with Dy to Tm, against 0.5% too large with Y, La or Lu.", "The magnetic order is undecided, since the lowest states are too close to rank with confidence. DFT often gives a metal weak moments, outside its 4f shells, that the real one lacks, so this one's may not be real.", "Its bands and formation energy have no values with spin–orbit coupling, since VASP, which has to add it for this crystal, doesn't find our DFT code's moments in r²SCAN."]}, "run_times": {"relaxation_and_ground_state": ["Our DFT code, r²SCAN+rVV10 single point, 8 runs (6 atoms): from 8 s (294 k-points, light settings) to 28 s (576 k-points, spin-polarised) on 4 vCPUs (AMD EPYC), summing to 2.1 min.", "Our DFT code, r²SCAN+rVV10 single point, 5 runs (12 atoms, spin-polarised): from 10 s (288 k-points) to 23 s (192 k-points, light settings) on 16 vCPUs (AMD EPYC), summing to 75 s.", "Our DFT code, r²SCAN+rVV10 relaxation (6 atoms, 294 k-points, spin-polarised, 4 steps): 12 s on 16 vCPUs (AMD EPYC).", "Our DFT code, r²SCAN+rVV10 single point, 2 runs (12 atoms, spin-polarised, light settings): 18 s (150 k-points) and 19 s (147 k-points) on 16 vCPUs (AMD EPYC).", "Our DFT code, r²SCAN+rVV10 single point with band energies (6 atoms, 576 k-points, bands at 158 k-points, spin-polarised): 29 s on 16 vCPUs (AMD EPYC)."]}}